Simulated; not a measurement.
{"formula": "Mg2TiO4", "space_group": "C2", "property": "relaxed structure and formation energy", "method": {"name": "r²SCAN", "program": "dft", "known_error": "On oxides and halides in our tests, it missed measured formation enthalpies by 0.07 eV per atom and volumes by 1% on average. Its competing phases and elements may have used any of our builds. Put on one zero, their energies agreed within 0.13 meV per atom in nine of ten, but about one magnetic run in fifty ended in another state."}, "notes": ["A learned potential took the relaxation's first steps, and DFT finished it. No distortion of lower symmetry was looked for, except any that an order of spins or orbitals brings, so the crystal may be unstable against one.", "The hull is built from a list of measured and predicted phases of these elements, in the same method. Most of those were relaxed by a learned potential and then loosely by DFT, which in a few left the potential's cell as it was.", "In our tests the cohesive energies of 22 transition metals missed by 0.4 eV per atom on average, and a compound carries its elements' errors in proportion.", "A label such as Mg1 counts that element's sites, in the structure's order.", "The formation energy is relative to hcp Mg, ω-Ti (lower in r²SCAN than its usual form) and O₂ molecules.", "The relaxed crystal is itself among the listed phases, one from the Materials Project.", "In a wide-gap oxide of Ti, V, Nb, Ta, Mo or W, the gap in r²SCAN is typically 0 to 15% below the measured edge of absorption, by our tests."], "values": {"formation_energy_eV_per_atom": -3.154, "energy_above_hull_meV_per_atom": 10, "cohesive_energy_eV_per_atom": 5.94, "band_gap_eV": 3.81, "gap_is_direct": true, "least_direct_gap_eV": 3.81, "density_g_per_cm3": 3.55, "volume_Å3_per_atom": 10.71, "magnetic_order": "none", "dimensions_of_bonding": 3, "is_polar": true, "nearest_neighbours_Å": {"Ti–O": 1.88, "Mg–O": 1.96}, "neighbours": {"Mg1, Mg2, Mg5, Mg6 and Mg9": "6 O at 2.03 to 2.11 Å [MgO₆ octahedron, angles 81 to 100°]", "Mg3, Mg4, Mg7 and Mg8": "4 O at 1.96 to 2.00 Å [MgO₄ tetrahedron]", "Ti1, Ti2, Ti3, Ti4 and Ti5": "6 O at 1.88 to 2.09 Å [TiO₆ octahedron, uneven bonds, angles 80 to 98°]", "O1, O2, O7, O8, O9, O10, O15 and O16": "1 Ti at 1.88 to 1.95 Å and 3 Mg at 1.96 to 2.09 Å", "O3, O4, O5, O6, O11, O12, O13 and O14": "2 Ti at 1.94 to 2.09 Å and 2 Mg at 1.98 to 2.11 Å"}, "shortest_distances_of_other_pairs_Å": {"Mg–Ti": 2.92, "Mg–Mg": 2.96, "Ti–Ti": 3.03}, "lowest_mixture_of_other_formulas": [{"formula": "MgTiO3", "space_group": "R-3", "share_of_atoms": 0.714, "formation_energy_eV_per_atom": -3.241, "structure_is_from": "the Materials Project"}, {"formula": "MgO", "space_group": "Fm-3m", "share_of_atoms": 0.286, "formation_energy_eV_per_atom": -2.973, "structure_is_from": "the Materials Project"}], "energy_above_that_mixture_meV_per_atom": 10}, "measured": ["Measured on Mg2TiO4 (Fd-3m): density 3.52 g/cm³ (single crystal, synthetic octahedral crystals, specific gravity).", "Measured on Mg2TiO4 (Fd-3m): density 3.52 g/cm³ (293 K).", "Measured on Mg2TiO4 (Fd-3m): formation enthalpy -2164 kJ/mol (298 K).", "Measured on Mg2TiO4 (Fd-3m): formation enthalpy -2164 kJ/mol, or -3.2041 eV/atom (298 K)."], "structure": {"cell": {"a": 16.804, "b": 11.95, "c": 5.976, "beta": 90.09}, "sites": [["Mg", "2a", 0, 0, 0], ["Mg", "2b", 0, 0.4987, 0.5], ["Mg", "4c", 0.0624, 0.7483, 0.7468], ["Mg", "4c", 0.063, 0.2484, 0.7439], ["Mg", "4c", 0.125, 0.3739, 0.2531], ["Mg", "4c", 0.1249, 0.8751, 0.2491], ["Mg", "4c", 0.1867, 0.001, 0.7594], ["Mg", "4c", 0.1877, 0.5002, 0.7539], ["Mg", "4c", 0.2488, 0.2496, 0.5021], ["Ti", "2a", 0, 0.4921, 0], ["Ti", "2b", 0, 0.9926, 0.5], ["Ti", "4c", 0.1248, 0.1254, 0.2479], ["Ti", "4c", 0.1252, 0.6236, 0.265], ["Ti", "4c", 0.2478, 0.7565, 0.9972], ["O", "4c", 0.001, 0.3876, 0.2378], ["O", "4c", 0.0009, 0.8879, 0.2636], ["O", "4c", 0.008, 0.116, 0.26], ["O", "4c", 0.0085, 0.6161, 0.2397], ["O", "4c", 0.1166, 0.5043, 0.0174], ["O", "4c", 0.1181, 0.0049, 0.4853], ["O", "4c", 0.1214, 0.0062, 0.0301], ["O", "4c", 0.1238, 0.5058, 0.4747], ["O", "4c", 0.1273, 0.7428, 0.4713], ["O", "4c", 0.1277, 0.2435, 0.472], ["O", "4c", 0.1322, 0.2432, 0.0167], ["O", "4c", 0.1326, 0.7452, 0.014], ["O", "4c", 0.2413, 0.6324, 0.2358], ["O", "4c", 0.2421, 0.1333, 0.2429], ["O", "4c", 0.2491, 0.3616, 0.2376], ["O", "4c", 0.2489, 0.8607, 0.2356]], "relaxed_in": "r²SCAN", "before_relaxation": {"source": "a calculated one from the Alexandria database", "space_group": "C2", "cell": {"a": 16.975, "b": 12.075, "c": 6.039, "beta": 90.09}, "sites": [["Mg", "2a", 0, 0, 0], ["Mg", "2b", 0, 0.4984, 0.5], ["Mg", "4c", 0.0623, 0.7477, 0.7462], ["Mg", "4c", 0.0631, 0.2479, 0.7436], ["Mg", "4c", 0.125, 0.3731, 0.2522], ["Mg", "4c", 0.1249, 0.8745, 0.2495], ["Mg", "4c", 0.1867, 0.0001, 0.7595], ["Mg", "4c", 0.1876, 0.4993, 0.7546], ["Mg", "4c", 0.2488, 0.2481, 0.5025], ["Ti", "2a", 0, 0.4914, 0], ["Ti", "2b", 0, 0.9924, 0.5], ["Ti", "4c", 0.1249, 0.1251, 0.2474], ["Ti", "4c", 0.1251, 0.6225, 0.2652], ["Ti", "4c", 0.2473, 0.7555, 0.9971], ["O", "4c", 0.0008, 0.3873, 0.2376], ["O", "4c", 0.0007, 0.8877, 0.2639], ["O", "4c", 0.0082, 0.1158, 0.2601], ["O", "4c", 0.0087, 0.6159, 0.2397], ["O", "4c", 0.1164, 0.5037, 0.0171], ["O", "4c", 0.1181, 0.0044, 0.4858], ["O", "4c", 0.1214, 0.0055, 0.0305], ["O", "4c", 0.1241, 0.5052, 0.4745], ["O", "4c", 0.1272, 0.7419, 0.4706], ["O", "4c", 0.1276, 0.2429, 0.4716], ["O", "4c", 0.1321, 0.242, 0.0164], ["O", "4c", 0.1328, 0.7447, 0.0129], ["O", "4c", 0.2411, 0.6313, 0.2351], ["O", "4c", 0.242, 0.1321, 0.2431], ["O", "4c", 0.2492, 0.3604, 0.2374], ["O", "4c", 0.2493, 0.8595, 0.2353]]}}, "notes_on_the_results": {"notes": ["Through its 4 to 6 O, each Mg shares edges with 0 to 2 Mg and 0 to 4 Ti, and corners with 6 Mg (Mg–O–Mg 117 to 122°) and 0 to 6 Ti. Through its 6 O, each Ti shares edges with 4 Mg and 2 Ti, and corners with 6 Mg.", "Another structure of this formula, one from the Materials Project in space group P4_122, lies 5 meV per atom below the crystal, which counts as a tie, and has nearly the same volume.", "No moments survive from a start with parallel spins.", "The band gap is direct, at Γ. The valence bands are as high at a point near k = (0.5, 0, −0.2), to within 0.01 eV. Here k is in the reciprocal axes of the conventional cell."]}, "run_times": {"relaxation_and_ground_state": ["The learned potential PET-MAD, first guess at the structure, which DFT may not use (56 atoms): 18 s on 4 vCPUs (AMD EPYC).", "r²SCAN single point, 2 runs (56 atoms): 14 s (16 k-points, spin-polarised) and 33 s (80 k-points) on 16 vCPUs.", "r²SCAN relaxation (56 atoms, 16 k-points, 5 steps): 28 s on 16 vCPUs (Intel Xeon).", "r²SCAN single point with band energies, 2 runs (56 atoms, 16 k-points): 15 s (bands at 16 k-points) and 30 s (bands at 51 k-points) on 16 vCPUs (AMD EPYC).", "Together these used 33 vCPU-minutes."]}}